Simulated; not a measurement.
{"formula": "AgBiSe2", "space_group": "R-3m", "property": "Bader charges", "method": {"name": "r²SCAN+rVV10, with Bader's analysis of the density", "program": "our DFT code", "known_error": "In our tests on over 100 crystals, our DFT code's and VASP's mean charges of an element differed by 0.01 e in the median, and by about 0.3 e at most, in perchlorates, where our DFT code's match a calculation with all the electrons."}, "notes": ["A Bader charge is not an oxidation state: in a salt it's usually smaller, and in an alloy it also counts how the atoms share the space.", "Our own script averages the atoms' charges, and gives any maximum of the density on a bond between two like atoms of a non-metal or metalloid to those atoms.", "The values leave out spin–orbit coupling.", "The remaining notes are on the crystal's structure and ground state.", "A crystal with this formula and space group has been made, but this one began from another, predicted structure, and needn't have the same arrangement of atoms.", "r²SCAN+rVV10 puts Cu's and Ag's filled d levels too high, so such a compound's gap is typically 0.6 to 1.1 eV too narrow, and can close.", "With spin–orbit coupling a gap in r²SCAN+rVV10 is usually too narrow, so it needn't be nearer the real one than the gap without."], "caution": "The crystal's structure or ground state is in some doubt; see the notes after the results.", "values": {"mean_charges_e": {"Ag": 0.3, "Bi": 1.21, "Se": -0.75}, "mean_basin_volumes_Å3": {"Ag": 34.4, "Bi": 23.6, "Se": 34.1}}, "structure": {"cell": {"a": 4.247, "c": 24.24}, "sites": [["Ag", "3a", 0, 0, 0], ["Bi", "3b", 0, 0, 0.5], ["Se", "6c", 0, 0, 0.1009]], "relaxed_in": "r²SCAN+rVV10", "starting_structure": "a calculated one from the Alexandria database"}, "ground_state": {"method": "r²SCAN+rVV10", "program": "our DFT code", "energy_above_hull_meV_per_atom": 150, "magnetic_order": "none"}, "notes_on_the_results": {"notes": ["The remaining notes are on the crystal's structure and ground state.", "The crystal lies 150 meV per atom above another structure of this formula, one from the Materials Project in space group R-3m too but with its atoms arranged differently."]}, "run_times": {"this_property": ["Our DFT code, r²SCAN+rVV10 single point with Bader charges (4 atoms, 392 k-points): 16 s on 4 vCPUs (Intel Xeon)."]}}